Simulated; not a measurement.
{"formula": "InF4", "space_group": "C2/m", "property": "refractive index and optical absorption", "method": {"name": "r²SCAN+rVV10 by independent particles, moved to HSE06's gap, without excitons, local fields, phonons or spin–orbit coupling", "program": "dft", "known_error": "In our tests on 54 crystals with direct gaps over 1.2 eV, it missed the refractive index measured below the gap by 3% on average, while Abbe numbers were about a quarter too high, and absorption near the edge was often only half the measured."}, "notes": ["Local fields would lower the index and the absorption most for light polarised perpendicular to its layers. In our tests on four layered semiconductors, that index less the one within the layers was 0.2 to 0.6 too high, so a large birefringence may be half the real one, and a small one many times too small or of the wrong sign.", "The onsets rest on HSE06's gap, which is too narrow in such halides, and leave out excitons, which lower a real edge and so take back part of that error. In our tests on five, that gap lay from 1.5 eV under the measured edge of absorption to 0.3 above it.", "Coordinates of k are in the reciprocal axes of the conventional cell.", "The remaining notes are on the crystal's structure and ground state.", "The gap of a halide in r²SCAN+rVV10 is typically 25 to 35% too narrow, by our tests."], "caution": "Some of these results are doubtful; see the notes after them.", "values": {"refractive_index_at_long_wavelengths": 1.42, "electronic_permittivity": 2.03, "refractive_index_at_589_nm": 1.43, "refractive_index_at_589_nm_by_polarisation": {"at 32° from c": 1.39, "along b": 1.41, "at 23° from a": 1.5}, "birefringence_at_long_wavelengths": 0.102, "birefringence_at_589_nm": 0.107, "abbe_number": 74, "onset_of_direct_absorption_at_1_per_μm_eV": 7.25, "onset_above_band_gap_eV": 0.74, "onset_of_direct_absorption_at_10_per_μm_eV": 7.39, "direct_absorption_at_589_nm_per_μm": 0, "efficiency_of_an_ideal_solar_cell_0.5_μm_thick_by_direct_absorption_percent": 0.0}, "structure": {"cell": {"a": 5.741, "b": 10.033, "c": 5.496, "beta": 99.31}, "sites": [["In", "4g", 0, 0.1667, 0], ["F", "4i", 0.0824, 0, 0.7996], ["F", "4i", 0.3978, 0, 0.5551], ["F", "8j", 0.1675, 0.2995, 0.7914]], "relaxed_in": "r²SCAN+rVV10", "starting_structure": "a calculated one from the Open Quantum Materials Database"}, "ground_state": {"method": "r²SCAN+rVV10", "program": "dft", "energy_above_hull_meV_per_atom": 114, "magnetic_order": "none"}, "notes_on_the_results": {"notes": ["Every transition is moved up by 1.96 eV, which makes the least direct gap 6.51 eV, as in HSE06. That is also its band gap.", "The transition across r²SCAN+rVV10's least direct gap, at a point near k = (0.21, 0, −0.18), is forbidden or nearly so: its Kane energy 2|p|²/m is under 0.01 eV. No transition at that point up to 3.0 eV higher has a mean Kane energy of 1 eV.", "Direct absorption that is under 1 per μm, but can still matter in a thick piece, begins at the least direct gap of 6.51 eV.", "Some polarisation reaches 1 per μm at 6.62 eV, but from 6.72 to 7.23 eV none does, and only at 7.57 eV do they all. The first polarisation lies at 36° from a and the last along b, 90° apart. In between, the strongest absorption falls back to 0.00 per μm, at 6.82 eV.", "Up to 14 eV, the mean ε₂, smoothed by 0.1 eV, has peaks of 0.99 at 7.5 eV, 0.81 at 8.0 eV, 1.1 at 9.4 eV and 4.5 at 12.6 eV.", "A weaker band lies below the main absorption, and the onset at 1 per μm may be either's."]}, "run_times": {"this_property": ["HSE06 single point with band energies (10 atoms, 36 k-points, bands at 4 k-points): 13 s on 16 vCPUs (AMD EPYC).", "r²SCAN+rVV10 single point with independent-particle optics (10 atoms, 5×5×5 k-mesh, 74 bands, k·p interpolation between the k-points): 35 s on 4 vCPUs (AMD EPYC).", "r²SCAN+rVV10 single point with independent-particle optics (10 atoms, 5×5×5 k-mesh, 1 k-point for the optics, 21 empty bands): 15 s on 4 vCPUs (AMD EPYC).", "Together these used 6.8 vCPU-minutes."]}}